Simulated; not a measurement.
{"formula": "LaCeSi3", "space_group": "Cmcm", "property": "Bader charges", "method": {"name": "r²SCAN, with Bader's analysis of the density", "program": "our DFT code", "known_error": "In our tests on over 100 crystals, our DFT code's and VASP's mean charges of an element differed by 0.01 e in the median, and by about 0.3 e at most, in perchlorates, where our DFT code's match a calculation with all the electrons."}, "notes": ["Sites are numbered by element in the order of the structure's list, and are given only where an element's atoms differ by 0.05 e or more.", "A Bader charge is not an oxidation state: in a salt it's usually smaller, and in an alloy it also counts how the atoms share the space.", "Our own script averages the atoms' charges, and gives any maximum of the density on a bond between two like atoms of a non-metal or metalloid to those atoms.", "Electrons between the atoms, as in an electride, count as an atom's unless the density has a maximum there.", "The remaining notes are on the crystal's structure and ground state.", "r²SCAN leaves the 4f electron of trivalent Ce at the Fermi level, which can make an insulator a metal. A partly filled 4f shell has several states in r²SCAN, and a calculation can end in one that is up to 0.1 eV per atom above the lowest.", "r²SCAN can give a metal moments that are too large, or that the real one lacks, and can choose the wrong order."], "values": {"mean_charges_e": {"La": 1.38, "Ce": 1.23, "Si": -0.87}, "charges_of_unlike_sites_e": {"Si1": -0.8, "Si2": -0.77, "Si3": -1.04}, "mean_basin_volumes_Å3": {"La": 22.6, "Ce": 23.3, "Si": 22.4}}, "structure": {"cell": {"a": 4.474, "b": 25.102, "c": 4.026}, "sites": [["La", "4c", 0, 0.0691, 0.25], ["Ce", "4c", 0, 0.7987, 0.25], ["Si", "4c", 0, 0.3806, 0.25], ["Si", "4c", 0, 0.4754, 0.25], ["Si", "4c", 0, 0.6748, 0.25]], "relaxed_in": "r²SCAN", "starting_structure": "a calculated one from the Alexandria database"}, "ground_state": {"method": "r²SCAN", "program": "our DFT code", "energy_above_hull_meV_per_atom": 16, "magnetic_order": "antiferromagnetic"}, "run_times": {"this_property": ["Our DFT code, r²SCAN single point with Bader charges (20 atoms, 240 k-points, spin-polarised): 2.8 min on 16 vCPUs (Intel Xeon)."]}}